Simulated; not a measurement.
{"formula": "CdO", "space_group": "Fm-3m", "property": "a calculation that gave no result", "of": "the cohesive energy", "method": {"name": "diffusion Monte Carlo on cohesion, starting from the crystal as relaxed in r²SCAN", "program": "Quantum ESPRESSO 7.5", "in_general": "Fixed-node diffusion Monte Carlo on LDA's orbitals with ccECP pseudopotentials, extrapolated from two supercells and two time steps, without vibrations or spin–orbit coupling. In our tests this set-up missed twelve simple crystals' measurements without zero-point energy (Goldzak et al., 2022) by 0.05 eV per atom on average and 0.12 at most. r²SCAN's average was 0.06. This set-up missed some compounds of Ti or later groups' metals by up to 0.8. Quantum ESPRESSO gives the crystal's orbitals and size corrections, and QMCPACK its energy. The free atoms are QMCPACK's on PySCF's orbitals, or PySCF's alone for H, Li, Be, Na and Mg. Our own scripts extrapolate the energies."}, "notes": ["Its times may leave out other runs that it had begun."], "structure": {"cell": {"a": 4.706}, "sites": [["Cd", "4a", 0, 0, 0], ["O", "4b", 0.5, 0.5, 0.5]], "relaxed_in": "r²SCAN", "starting_structure": "a measured one from the Crystallography Open Database"}, "notes_on_the_results": {"notes": ["The calculation failed on CdO in Fm-3m. It has almost no gap in LDA, whose orbitals this tool takes, and the tool is set up only for a clear one."]}, "run_times": {"this_calculation": ["Quantum ESPRESSO, LDA ground states without and with the KZK finite-size correction (2 atoms, 8×8×8 k-mesh, 480 Ry cutoff): 33 s on 16 vCPUs (Intel Xeon)."]}}